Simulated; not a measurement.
{"property": "binding of a point defect to a dislocation", "host": "C", "host_structure": "diamond-cubic", "dislocation": "30° Shockley partial", "burgers_vector": "1/6⟨112⟩, 1.45 Å long", "line": "⟨110⟩", "glide_plane": "{111}", "form": "glide set, with its core atoms paired along the line", "defect": "Ti in place of C", "series": ["Substitutes for C, and its vacancy, at the 30° Shockley partial in diamond, by defect", "Ti in place of C at the dislocations of diamond, by dislocation", "Substitutional Ti at the 30° Shockley partial in diamond-cubic elements, by host"], "definition": "The defect's energy in the perfect crystal less that at its best place found at the core, each over the same cell without it, so that a positive value means attraction. The defect is defined by the atoms added and removed, and may take any shape. The main value has the Fermi level at the middle of each method's own gap, and on each side the charge that HSE06 makes stable there, among those found. The cores' own bands keep their filling.", "cell": "A periodic cell of 576 atoms, 10.1 Å long along the line, has two straight dislocations of opposite sign, joined by a ribbon of intrinsic stacking fault. Each lies 11 Å from the nearest other, and the cell was strained to cancel its mean stress, except along the line. One dislocation takes the defect.", "method": "Plane-wave PAW DFT in our DFT code, at 0 K, with no vibrations or spin–orbit coupling. Every run has a cutoff of 330 eV (the middle of its fade, and below the program's default for many elements) and Gaussian smearing of 0.01 eV. r²SCAN relaxed the structures, at its own lattice. The values in HSE06 and a dielectric-dependent r²SCAN hybrid (17.3% exact exchange, which is 1/ε∞ in r²SCAN) are single points on those. Each supercell's energy follows our DFT code's search for lower electronic states, magnetic ones included. The reference is a perfect supercell of 576 atoms with the same length along the line. Forces are under 0.02 eV/Å, at the k-point (¼, ¼, ¼). Charged cells have Kumagai and Oba's correction, with r²SCAN's static permittivity (a mean of 5.8), and the two cells are aligned by the potential at the atoms farthest from the cores. A charge counts only where our own test finds its carriers bound to the defect, and not spread through the cell or along a core. A carrier that only a hybrid's own relaxation would trap is missed.", "search": "At the core the learned potential PET-MAD made 79 relaxations, from unlike sites and from random leaps. At each charge of the main search another learned potential relaxed 59 starts. DFT relaxed 19 structures: the lowest of those and some sites picked for their strain or bonding, and at other charges its own lowest. The perfect crystal was searched likewise, with 7 in DFT.", "known_errors": "This kind of calculation missed its small check against measurements. In Si, r²SCAN binds neutral O 44% and neutral B 90% more strongly than measured, and neutral Au 53% more weakly, though measurements average over sites. A weaker check of sites, mostly against images of nitride alloys, passed with 9 of 10: in eight cases in GaN, AlN and diamond (four from one experiment) r²SCAN puts the solute on the observed side of the core, as its size alone would, and in GaN it picks the dislocation that gathers more Al, but not the one that gathers more Mg. Binding energies in other hosts, and the charge levels, are unchecked. In 15 repeats, a cell with 1.8 times the atoms changed r²SCAN's binding by 0.025 eV (3%) on average, and by up to 0.08 eV (20%) for a charged dopant in GaAs. In 5, a longer line changed it by 0.016 eV (1%) on average. In 29 random cases, two searches from different seeds, one twice as wide and neither with exchanges of atoms, gave main values within 0.05 eV in 25. For a vacancy and an interstitial in SiC they differed by 0.6 and 0.7 eV (19 and 66%). In 6 cases the energy at some charge differed by over 0.1 eV, so the other charges and the levels are less sure. On 67 bindings in 14 semiconductors, r²SCAN in VASP differed by 0.024 eV (2%) on average, and at most by 0.18 eV (43%), for Cu in InP. That leaves out five in which VASP ended in another spin state, and those in which it gave no value. In 58 tests of r²SCAN, PBEsol and RPBE on small cells, these settings gave forces within 0.5% of those at 600 eV with the default cores.", "charge": {"at_the_core": 0, "in_the_perfect_crystal": 0}, "binding_energy_eV": {"r²SCAN": 3.88, "HSE06": 3.89, "dielectric-dependent r²SCAN hybrid": 3.96}, "by_charge": {"+2": {"r²SCAN at the core": "8 C at 1.88–2.22 Å, 0.0 μB, but not stable while the clean core is neutral, so the core itself may hold these carriers", "r²SCAN in the perfect crystal": "not calculated"}, "+1": {"r²SCAN at the core": "7 C at 1.87–2.33 Å, 1.0 μB, but not stable while the clean core is neutral, so the core itself may hold these carriers", "r²SCAN in the perfect crystal": "7 C at 1.80–2.21 Å, 1.0 μB, and metastable, as freeing carriers to a band gains 0.15 eV"}, "0": {"r²SCAN at the core": "7 C at 1.86–2.25 Å, 0.0 μB", "r²SCAN in the perfect crystal": "7 C at 1.80–2.19 Å, 0.0 μB", "binding_eV": {"r²SCAN": 3.88, "HSE06": 3.89}}, "−1": {"r²SCAN at the core": "8 C at 1.88–2.22 Å, 1.0 μB", "r²SCAN in the perfect crystal": "4 C at 1.85 Å, 1.0 μB", "binding_eV": {"r²SCAN": 4.39, "HSE06": 4.23}}, "−2": {"r²SCAN at the core": "5 C at 1.83–2.16 Å, 0.0 μB", "r²SCAN in the perfect crystal": "4 C at 1.85 Å, 2.0 μB, and metastable, as freeing carriers to a band gains 0.53 eV"}}, "charge_levels": {"about": "Transitions between the charges that count, in eV above the perfect crystal's valence edge, so with no shallow, hydrogen-like ones. HSE06 has only the charges that r²SCAN makes stable in or near its gap, at the core or in the crystal. The core's are given only within the window in which the clean core stays neutral, as judged by the clean array's bands and by opening a bond to trap two carriers. Here it's narrowed by a deeper trap, which separate runs found by relaxing a guest's charged form without the guest.", "r²SCAN": {"crystal's_gap": 4.38, "in_the_perfect_crystal": {"0/−1": 3.73}, "window": [0.07, 3.77], "at_the_core": {"0/−1": 3.22}, "binding_eV_with_the_Fermi_level_at_the_window's_ends": [3.88, 4.39]}, "HSE06": {"crystal's_gap": 5.29, "in_the_perfect_crystal": {"0/−1": 4.2}, "window": [0.07, 4.58], "at_the_core": {"0/−1": 3.87, "−1/−2": 4.42}, "binding_eV_with_the_Fermi_level_at_the_window's_ends": [3.89, 4.39]}}, "by_place": {"about": "r²SCAN's binding at each unlike place that it relaxed, with the charge 0 there and in the perfect crystal.", "columns": ["x from the core's middle (Å)", "y", "the clean site's volume (% over the crystal's)", "nearest atoms", "binding (eV)"], "rows": [[0.0, -1.9, 8.4, "7 C at 1.86–2.25 Å", 3.88], [0.0, -1.9, 7.0, "7 C at 1.85–2.24 Å", 3.86], [-0.6, 0.3, 9.2, "5 C at 1.84–2.28 Å", 2.97], [0.8, 0.3, 9.7, "5 C at 1.82–2.26 Å", 2.75], [0.1, 0.9, 4.5, "7 C at 1.82–2.21 Å", 2.47], [-0.1, 2.8, -6.0, "8 C at 1.82–2.27 Å", 0.65], [5.2, 6.4, 0.0, "4 C at 1.83–1.85 Å", "between the dislocations"]]}, "structures_in_r²SCAN": {"about": "Of the main states. Atoms are given in Å from the guest, with z along the line, and at the core y normal to {111}. The crystal's nearest neighbours are 1.54 Å apart. A Löwdin charge depends on its basis, and suits only a comparison of the two places.", "clean_core": {"period_ang": 5.03, "in_5.03_ang_of_line": {"rings_of_3_4_5_or_7_atoms": {"5": 3}, "atoms_without_their_four_usual_neighbours": {}}, "shortest_and_longest_bonds_ang": {"C–C": [1.47, 1.71]}, "least_and_greatest_bond_angle_deg": [91, 125]}, "at_the_core": {"ang_from_the_core's_middle": 1.9, "side": "away from the extra half-plane (stretched)", "clean_site's_Voronoi_volume_percent_over_the_crystal's": 8.4, "clean_site's_neighbours": {"C": 4}, "electron's_potential_energy_at_the_clean_site_over_the_far_atoms'_eV": -0.22, "nearest_atoms": "7 C at 1.86–2.25 Å", "ang_off_its_site": 0.51, "host_atoms_that_moved_over_0.3_bonds": 0, "Lowdin_charge_e": 0.93, "moment_added_to_the_cell_muB": 0.0, "atoms": ["Ti 0.00 0.00 0.00", "C -0.29 -1.76 0.52", "C 1.54 0.72 0.82", "C -1.27 0.76 -1.18", "C -1.07 0.61 1.57", "C 2.08 0.07 -0.55", "C -0.35 0.13 -2.17", "C 0.47 -2.07 -0.74", "C 1.30 0.62 -1.83", "C -0.30 -1.47 -2.08", "C 1.98 -1.51 -0.61", "C -1.76 -2.07 0.39"]}, "in_the_perfect_crystal": {"nearest_atoms": "7 C at 1.80–2.19 Å", "ang_off_its_site": 0.5, "host_atoms_that_moved_over_0.3_bonds": 0, "Lowdin_charge_e": 0.89, "moment_added_to_the_cell_muB": 0.0, "relaxation_volume_from_the_cell's_pressure_ang3": 11.4, "atoms": ["Ti 0.00 0.00 0.00", "C 1.17 -0.83 1.08", "C -1.52 -0.83 -0.48", "C 0.28 1.71 -0.48", "C 0.98 -0.69 -1.69", "C 0.28 -0.20 2.16", "C -2.02 -0.20 0.84", "C -0.49 1.97 0.84", "C 0.26 1.38 2.10", "C -1.22 -0.71 2.10", "C -1.96 1.38 0.83", "C 1.72 1.97 -0.42", "C 2.49 -0.18 0.90", "C -1.28 -2.28 -0.42", "C 1.00 -2.28 0.90", "C -2.02 -0.18 -1.71", "C -0.50 1.97 -1.71"]}}, "run_times": ["r²SCAN relaxation of the host alone in the dipole's cell, with a search for lower electronic states, in our DFT code (576 atoms): 303 s on 8 vCPUs (AMD EPYC).", "a search of a defect's sites and shapes, with the learned potential PET-MAD, 2 runs (576 atoms): 318 to 973 s each on 16 vCPUs (AMD EPYC, Intel Xeon).", "r²SCAN relaxation of the defect in the dipole's cell, with a search for lower electronic states, in our DFT code, 19 runs (576 atoms): 17 to 30 s each on one H100.", "relaxations with a learned potential, and not DFT, 10 runs (576 atoms): 6 to 27 s each on one shared H100.", "r²SCAN relaxation of the host after the guest has left, in the dipole's cell, with a search for lower electronic states, in our DFT code (576 atoms): 15 s on one H100.", "HSE06 single point of the defect in the dipole's cell, with a search for lower electronic states, in our DFT code, 4 runs (576 atoms): 25 to 31 s each on one H100.", "HSE06 single point of the host alone in the dipole's cell, with a search for lower electronic states, in our DFT code (576 atoms): 27 s on one H200.", "r²SCAN relaxation of carriers that the clean core traps, in the dipole's cell, with a search for lower electronic states, in our DFT code, 2 runs (576 atoms): 332 to 744 s each on 8 vCPUs (AMD EPYC).", "dielectric-dependent r²SCAN hybrid single point of the defect in the dipole's cell, with a search for lower electronic states, in our DFT code (576 atoms): 31 s on one H100.", "dielectric-dependent r²SCAN hybrid single point of the host alone in the dipole's cell, with a search for lower electronic states, in our DFT code (576 atoms): 30 s on one H200.", "r²SCAN relaxation of the host alone in the perfect supercell, with a search for lower electronic states, in our DFT code (576 atoms): 261 s on 8 vCPUs (AMD EPYC).", "r²SCAN relaxation of the defect in the perfect supercell, with a search for lower electronic states, in our DFT code, 7 runs (576 atoms): 18 to 31 s each on one H100.", "HSE06 single point of the defect in the perfect supercell, with a search for lower electronic states, in our DFT code, 4 runs (576 atoms): 24 to 104 s each on one H100.", "HSE06 single point of the host alone in the perfect supercell, with a search for lower electronic states, in our DFT code (576 atoms): 25 s on one H200.", "dielectric-dependent r²SCAN hybrid single point of the defect in the perfect supercell, with a search for lower electronic states, in our DFT code (576 atoms): 31 s on one H100.", "dielectric-dependent r²SCAN hybrid single point of the host alone in the perfect supercell, with a search for lower electronic states, in our DFT code (576 atoms): 42 s on one H200."]}